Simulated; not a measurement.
{"formula": "Ba2DyNbO6", "space_group": "Fm-3m", "property": "lattice thermal conductivity", "of": {"temperature_K": 300}, "method": {"name": "harmonic phonons by finite displacements in r²SCAN", "program": "Our DFT code for the forces and phonopy 4.13 for the interpolation, with our own scripts for the force constants and sums", "known_error": "In our tests of r²SCAN, 11 of 136 crystals with a measured structure had an imaginary mode, and in 7 crystals whose lowest mode was at 20i to 73i cm⁻¹, VASP's lay within 9 cm⁻¹ of it."}, "notes": ["Our tests of these vibrations against measurement had no crystal with a partly filled 4f shell in the core.", "The remaining notes are on the crystal's structure and ground state.", "Dy is calculated as trivalent, with its 4f electrons held in the core, so their moment and levels are left out. Its PAW file is pslibrary's, regenerated with an added f projector that was set by agreement with VASP.", "The gap in r²SCAN is usually too narrow, but the 4f levels that are left out, above all Pr's and Tb's, can really lie inside a wide gap, and make the real one narrower still."], "caution": "Some of these results are doubtful; see the notes after them.", "structure": {"cell": {"a": 8.461}, "sites": [["Ba", "8c", 0.25, 0.25, 0.25], ["Dy", "4a", 0, 0, 0], ["Nb", "4b", 0.5, 0.5, 0.5], ["O", "24e", 0.2642, 0, 0]], "relaxed_in": "r²SCAN", "starting_structure": "a calculated one from the Materials Project"}, "values": {"conductivity_W_per_m_K": null}, "ground_state": {"method": "r²SCAN", "program": "our DFT code", "energy_above_hull_meV_per_atom": 0, "magnetic_order_without_4f_moments": "none"}, "notes_on_the_results": {"notes": ["No conductivity was calculated, since the Boltzmann equation needs every phonon to be real.", "There are imaginary modes at 4 of the 8 wavevectors that were calculated. The lowest calculated mode is 80i cm⁻¹ at Γ. It has 100% of its kinetic energy on O. O moves furthest. So the crystal would distort at 0 K, unless zero-point motion prevents it. Heat can make such a structure stable, which harmonic phonons can't show."]}, "run_times": {"this_property": ["Our DFT code, r²SCAN single point, 13 runs: from 6 s (10 atoms, 4×4×4 k-mesh) to 22 s (20 atoms, 32 k-points) on 4 vCPUs (AMD EPYC), summing to 3.6 min.", "Our DFT code, r²SCAN single point, 25 runs (40 atoms, 16 k-points): 12 to 20 s each on 16 vCPUs (AMD EPYC), summing to 6.5 min.", "Our DFT code, r²SCAN DFPT permittivity and Born charges with their ground state (10 atoms, 4×4×4 k-mesh, 4×4×4 k-mesh for the field's response in a reduced basis, 8×8×8 k-mesh for the sum of the electric susceptibility): 78 s on 4 vCPUs (AMD EPYC).", "phonopy, phonon spectrum and thermal properties from given force constants (10 atoms): 4 s on 4 vCPUs (Intel Xeon).", "phonopy, phonon density of states from given force constants (10 atoms): 5 s on 4 vCPUs (Intel Xeon).", "Together these used 2.1 vCPU-hours."]}}